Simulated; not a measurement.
{"formula": "AgAlTe2", "space_group": "I-42d", "property": "electronic permittivity and Born charges", "method": {"name": "HSE06 perturbation theory, with the ions held, on the structure from r²SCAN+rVV10", "program": "dft", "known_error": "In our tests of HSE06 on 19 crystals without moments, the electronic permittivity was typically 2% from the measured one, and at worst 35% too low."}, "notes": ["The indices and the reflectance, at normal incidence, hold well below the gap and above the vibrations, and the polarisability is by Clausius and Mossotti's relation. A single permittivity is a mean over directions, and the single index and the reflectance follow from the mean electronic permittivity. The principal indices are listed lowest first, and the birefringence is their spread.", "Tensors have x along a and y in the plane of a and b, and a Born tensor is that of the atom at its site's listed position, with a row for each direction of the field.", "The structure's stability wasn't tested in HSE06.", "The values leave out spin–orbit coupling.", "The remaining notes are on the crystal's structure and ground state.", "r²SCAN+rVV10 puts Cu's and Ag's filled d levels too high, so such a compound's gap is typically 0.6 to 1.1 eV too narrow, and can close.", "With spin–orbit coupling a gap in r²SCAN+rVV10 is usually too narrow, so it needn't be nearer the real one than the gap without."], "structure": {"cell": {"a": 6.346, "c": 12.017}, "sites": [["Ag", "4a", 0, 0, 0], ["Al", "4b", 0, 0, 0.5], ["Te", "8d", 0.2708, 0.25, 0.125]], "relaxed_in": "r²SCAN+rVV10", "starting_structure": "a measured one from the Crystallography Open Database"}, "values": {"electronic_permittivity": 7.2, "refractive_index": 2.68, "principal_refractive_indices": [2.665, 2.692, 2.692], "birefringence": 0.027, "reflectance_below_the_gap": 0.209, "electronic_polarisability_Å3_per_formula_unit": 19.5, "electronic_permittivity_tensor": [[7.25, 0, 0], [0, 7.25, 0], [0, 0, 7.1]], "born_charges_e": [{"site": "Ag", "mean": 1.06, "tensor": [[1.14, -0.04, 0], [0.04, 1.14, 0], [0, 0, 0.9]]}, {"site": "Al", "mean": 2.46, "tensor": [[2.4, -0.21, 0], [0.21, 2.4, 0], [0, 0, 2.58]]}, {"site": "Te", "mean": -1.76, "tensor": [[-1.62, 0, 0], [0, -1.92, 0.6], [0, 0.51, -1.74]]}]}, "ground_state": {"method": "r²SCAN+rVV10", "program": "dft", "energy_above_hull_meV_per_atom": 0, "magnetic_order": "none"}, "notes_on_the_results": {"notes": ["The field's k-mesh was a little too coarse. So the response is corrected by two thirds of the change that r²SCAN shows from that mesh to a converged one, since HSE06's electronic permittivity changed by about that share in our tests. Uncorrected, its mean is 7.04."]}, "run_times": {"this_property": ["HSE06 single point (8 atoms, 16 k-points): 24 s on 16 vCPUs (AMD EPYC).", "HSE06 DFPT permittivity and Born charges with their ground state, 2 runs (8 atoms): 5.9 min (16 k-points) and 19 min (75 k-points) on 16 vCPUs (AMD EPYC).", "r²SCAN DFPT permittivity and Born charges with their ground state, 2 runs (8 atoms, 75 k-points): 65 s and 4.2 min (768-point k-mesh for the field's response in a reduced basis) on 16 vCPUs (AMD EPYC).", "Together these used 8.1 vCPU-hours."]}}